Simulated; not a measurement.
{"formula": "TlBa2SbO6", "space_group": "Fm-3m", "property": "electric field gradients and quadrupole couplings", "method": {"name": "r²SCAN", "program": "dft", "known_error": "In our tests on 74 crystals, 83 quadrupole couplings of various elements lay typically 10% from the measured ones, and within 25% four times in five, though small ones can be far off."}, "notes": ["The gradients are for atoms at rest. Vzz is the tensor's principal value of largest size. A coupling is the size of eQVzz/h, for the isotope's tabulated quadrupole moment Q (Stone, IAEA, INDC(NDS)-0833, 2021).", "Spin–orbit coupling is left out, which can move the gradients at and beside Tl and Sb. In our tests it moved some heavy elements' by next to nothing, and Bi's in Bi₂Se₃ by over half."], "caution": "The crystal's structure or ground state is in some doubt; see the notes after the results.", "values": {"sites": {"Tl": {"Vzz_1e21_V_per_m2": 0.0}, "Ba": {"Vzz_1e21_V_per_m2": 0.0}, "Sb": {"Vzz_1e21_V_per_m2": 0.0}, "O": {"Vzz_1e21_V_per_m2": 12.0, "asymmetry": 0.0, "Vzz_axis": "along ⟨100⟩ (towards a neighbouring Sb)", "isotope": "17O", "quadrupole_coupling_size_MHz": 7.42, "highest_NQR_line_MHz": 2.23}}}, "structure": {"cell": {"a": 8.42}, "sites": [["Tl", "4a", 0, 0, 0], ["Ba", "8c", 0.25, 0.25, 0.25], ["Sb", "4b", 0.5, 0.5, 0.5], ["O", "24e", 0.2642, 0, 0]], "relaxed_in": "r²SCAN", "starting_structure": "a calculated one from the Open Quantum Materials Database"}, "ground_state": {"method": "r²SCAN", "program": "dft", "energy_above_hull_meV_per_atom": 5, "magnetic_order": "none"}, "notes_on_the_results": {"notes": ["Among the atoms of O, Vzz lies along 3 different directions.", "By Löwdin's projections, O's p orbital along the axis of Vzz holds 1.48 electrons, and the two across it 1.78 each on average. These counts move charge from anions to cations, so they compare only between sites with like neighbours, and to about 0.03 electron. In our tests such counts followed large changes of a gradient, but not always those of about 10%.", "The remaining notes are on the crystal's structure and ground state.", "The crystal lies 5 meV per atom above another structure of this formula, one built by analogy with a form of Ba₂LaSbO₆, in space group R-3.", "In r²SCAN, a gap as narrow as this crystal's is often half the real one, or less."]}, "run_times": {"this_property": ["r²SCAN single point with electric field gradients (10 atoms, 7×7×7 k-mesh): 6 s on 4 vCPUs (AMD EPYC).", "r²SCAN single point (10 atoms, 7×7×7 k-mesh): 3 s on 4 vCPUs (AMD EPYC).", "Together these used 36 vCPU-seconds."]}}